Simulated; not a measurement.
{"formula": "MgPtO3", "space_group": "Cmcm", "property": "refractive index and optical absorption", "method": {"name": "r²SCAN by independent particles, moved to HSE06's gap, without excitons, local fields, phonons or spin–orbit coupling", "program": "dft", "known_error": "In our tests on 54 crystals with direct gaps over 1.2 eV, it missed the refractive index measured below the gap by 3% on average, while Abbe numbers were about a quarter too high, and absorption near the edge was often only half the measured."}, "notes": ["If p, d or f levels of Pt form a band edge, spin–orbit coupling mixes them, which can brighten a weak or forbidden transition, though not one that parity forbids, and can shrink the spread between polarisations.", "If this gap lies between the filled and the empty d levels of Pt, excitations within that shell can absorb light far below it.", "The onsets share the error of HSE06's gap. We have no test on such crystals, and in our tests on nine compounds of Pd, Pt or Ir without moments, none an oxide, fluoride or chloride, HSE06 missed the measured gap by 0.3 eV on average, either way.", "Coordinates of k are in the reciprocal axes of the conventional cell.", "The remaining notes are on the crystal's structure and ground state.", "In our tests on compounds of Rh, Ir, Pd, Pt or Au with oxygen or a halogen, the gap in r²SCAN was typically 30 to 50% narrower than HSE06's, which may itself be too wide."], "values": {"refractive_index_at_long_wavelengths": 2.42, "electronic_permittivity": 5.85, "refractive_index_at_589_nm": 2.53, "refractive_index_at_589_nm_by_polarisation": {"along a": 2.62, "along b": 2.52, "along c": 2.43}, "birefringence_at_long_wavelengths": 0.173, "birefringence_at_589_nm": 0.19, "abbe_number": 17, "onset_of_direct_absorption_at_1_per_μm_eV": 3.7, "onset_above_band_gap_eV": 0.38, "onset_of_direct_absorption_at_10_per_μm_eV": 3.85, "direct_absorption_at_589_nm_per_μm": 0, "efficiency_of_an_ideal_solar_cell_0.5_μm_thick_by_direct_absorption_percent": 0.6}, "structure": {"cell": {"a": 3.026, "b": 9.502, "c": 7.05}, "sites": [["Mg", "4c", 0, 0.2593, 0.25], ["Pt", "4a", 0, 0, 0], ["O", "4c", 0, 0.901, 0.25], ["O", "8f", 0, 0.3626, 0.5524]], "relaxed_in": "r²SCAN", "starting_structure": "a guess, made by putting other elements into another crystal's structure, and relaxing or resizing it with learned potentials"}, "ground_state": {"method": "r²SCAN", "program": "dft", "energy_above_hull_meV_per_atom": 80, "magnetic_order": "none"}, "notes_on_the_results": {"notes": ["Every transition is moved up by 1.33 eV, which makes the least direct gap 3.61 eV, as in HSE06. The band gap in HSE06 is 3.33 eV, and without phonons nothing is absorbed between the two.", "The transition across r²SCAN's least direct gap, at the zone-boundary point k = (0.5, 0.5, 0), is forbidden or nearly so: its Kane energy 2|p|²/m is under 0.01 eV. The first transition at that point whose mean Kane energy is 1 eV or more lies 3.03 eV higher.", "Some polarisation reaches 1 per μm at 3.63 eV, and at 3.75 eV all of them do, a spread of 0.12 eV. By axis, it is first reached at 3.75 eV along a, 3.72 eV along b and 3.63 eV along c.", "Up to 11 eV, the mean ε₂, smoothed by 0.1 eV, has peaks of 5.8 at 4.5 eV and 10 at 6.4 eV.", "The remaining notes are on the crystal's structure and ground state.", "Another structure of this formula, one from OQMD in space group R3c, lies 59 meV per atom below the crystal."]}, "run_times": {"this_property": ["HSE06 single point with band energies (10 atoms, 96 k-points, bands at 2 k-points): 14 s on 16 vCPUs (AMD EPYC).", "r²SCAN single point with independent-particle optics (10 atoms, 162 k-points, 82 bands, k·p interpolation between the k-points): 46 s on 4 vCPUs (AMD EPYC).", "r²SCAN single point with independent-particle optics (10 atoms, 162 k-points, 1 k-point for the optics, 24 empty bands): 11 s on 4 vCPUs (AMD EPYC).", "Together these used 7.5 vCPU-minutes."]}}